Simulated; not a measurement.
{"formula": "Sc4ZrRu5", "space_group": "P4/mmm", "property": "optical response and colour of a metal", "method": {"name": "r²SCAN", "program": "dft", "known_error": "In our tests on 21 metals, its reflectance near 633 nm missed the measured one by 4 percentage points in the median, but by 19 to 28 in copper, TiN and AuAl₂, and in an earlier test by 38 in VN."}, "notes": ["The spectrum is that of independent particles, without local fields or spin–orbit coupling. The free electrons' damping isn't calculated, but taken as 0.1 eV. The transitions between bands are smeared by 0.1 eV, and their lifetimes, which would smooth peaks and dips, are left out.", "A reflectance is a flat surface's at normal incidence, and the colour is that of its mirror reflection in daylight. They and ε are means over polarisations. The film is free-standing and has that mean ε, and the sunlight is AM1.5G. The sphere is far smaller than the wavelength, and a value for a range is a mean over photon energy. The dip is the lowest clear local minimum from 390 to 750 nm, and its place is only rough.", "The lowest plasmon is taken as the first energy at which ε₁ rises through zero with an ε₂ under 2, or under 5 if that zero is sharp. The strongest peak of energy loss can lie far higher. Over 8 eV ε₁ often grazes zero, so the plasmon can be many eV wide, and another zero could have counted. Its energy hasn't been tested against measurement."], "values": {"unscreened_plasma_energy_of_free_electrons_eV": 6.63, "least_unscreened_plasma_energy_over_polarisations_eV": 6.33, "polarisation_of_plasmon_and_onset": "none, as they are those of the mean ε", "lowest_plasmon_eV": 11.32, "interband_onset_eV": null, "reflectance_percent": {"450 nm": 42, "550 nm": 44, "633 nm": 42, "650 nm": 41}, "permittivity_at_633_nm": {"ε1": 4.8, "ε2": 13}, "dip_in_reflectance": {"wavelength_nm": 700, "reflectance_percent": 41}, "interband_ε2": {"0.5 eV": 30, "0.75 eV": 14, "1 eV": 5.4, "1.25 eV": 3.4, "1.5 eV": 7.8, "2 eV": 13, "3 eV": 14, "5 eV": 11}, "colour_CIELAB": {"L*": 72, "a*": -2, "b*": 1, "C*": 2}, "sunlight_absorbed_by_an_opaque_piece_percent": 42, "daylight_through_a_10_nm_film_percent": 31, "width_of_hyperbolic_range_eV": 0.0, "absorption_of_a_small_sphere_in_water_um2_per_um3": {"400 to 700 nm": 13, "700 to 1350 nm": 9.5}, "mean_interband_ε2_from_800_to_2500_nm": 11}, "structure": {"cell": {"a": 3.21, "c": 16.009}, "sites": [["Sc", "2g", 0, 0, 0.203], ["Sc", "2g", 0, 0, 0.4008], ["Zr", "1a", 0, 0, 0], ["Ru", "1d", 0.5, 0.5, 0.5], ["Ru", "2h", 0.5, 0.5, 0.099], ["Ru", "2h", 0.5, 0.5, 0.3003]], "relaxed_in": "r²SCAN", "starting_structure": "a calculated one from the Alexandria database"}, "ground_state": {"method": "r²SCAN", "program": "dft", "energy_above_hull_meV_per_atom": 8, "magnetic_order": "none"}, "notes_on_the_results": {"notes": ["The free electrons' plasma energy is 6.63 eV (6.8 across c and 6.3 along c). The mean ε₁ first rises through zero at 1.55 eV, but with an ε₂ of 10 that is too damped to count as a plasmon. The lowest zero that is sharp, or has little loss, is the plasmon at 11.32 eV.", "Up to 8 eV, the mean ε₂ of the transitions between bands has a local peak of 22 at 4.0 eV. It is already over 1 at 0.3 eV, the lowest energy that is looked at, so no onset is given. A clear window, in which it stays under 1 just above the plasmon, is looked for only where the plasmon lies under 5 eV.", "At 633 nm, depending on the polarisation, it reflects 43% across c and 40% along c, a contrast of 3 points.", "Between 0.5 and 5 eV, a small sphere of it in water absorbs with its most prominent peak at 1.40 eV, where its cross-section for each volume is 21 μm² per μm³ and ε is −3.9 + 6.2i for the polarisation that absorbs most. By 5 eV that cross-section has risen further, to 44. The sphere's plasmon needs ε₁ near −3.5 and a small ε₂.", "From 1.48 eV to 1.66 eV, ε₁ is negative for one polarisation and positive for another. But to count as hyperbolic it has to be larger in size than ε₂ in both, and no such range is 0.05 eV wide. Within that stretch it comes nearest at 1.56 eV, where ε is 2.0 + 11i across c and −3.4 + 8.7i along c."]}, "run_times": {"this_property": ["r²SCAN single point with independent-particle optics (10 atoms, 392 k-points, 170 bands, k·p interpolation between the k-points): 1.7 min on 4 vCPUs (AMD EPYC)."]}}